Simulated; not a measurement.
{"formula": "Zr6RuBi2", "space_group": "P-62m", "property": "Mössbauer parameters", "of": {"nucleus": "99Ru"}, "method": {"name": "r²SCAN", "program": "dft", "known_error": "In our tests its isomer shifts missed 11 measured ones by 0.06 mm/s on average, of a range of 1.9."}, "notes": ["The parameters are for atoms at rest. Velocities are for the γ ray of 89.4 keV. The coupling is eQVzz, for the excited level's tabulated quadrupole moment Q of +231 mb (Stone, IAEA, INDC(NDS)-0833, 2021).", "The isomer shift is against Ru metal, from the density at the nucleus by a straight line that is fitted to the measured shifts of 11 sites. Four of those are complex ions, which we calculated in salts of our own choice. We haven't compared this nucleus's calculated couplings with measured ones.", "Spin–orbit coupling is left out, which can move the gradients at and beside Bi. In our tests it moved some heavy elements' by next to nothing, and Bi's in Bi₂Se₃ by over half."], "values": {"sites": {"Ru": {"isomer_shift_mm_per_s": 0.3, "quadrupole_coupling_mm_per_s": 1.33, "Vzz_1e21_V_per_m2": 17.1, "asymmetry": 0, "Vzz_axis": "along c"}}}, "structure": {"cell": {"a": 7.986, "c": 3.68}, "sites": [["Zr", "3f", 0.3968, 0, 0], ["Zr", "3g", 0.7575, 0, 0.5], ["Ru", "1a", 0, 0, 0], ["Bi", "2d", "1/3", "2/3", 0.5]], "relaxed_in": "r²SCAN", "starting_structure": "a calculated one, made by putting other elements into a structure from the Materials Project or the Crystallography Open Database and relaxing it with the learned potential PET-OMat"}, "ground_state": {"method": "r²SCAN", "program": "dft", "energy_above_hull_meV_per_atom": 0, "magnetic_order": "none"}, "notes_on_the_results": {"notes": ["By Löwdin's projections, Ru's d orbitals hold 7.37 electrons, and dxy + dx²−y² − (dxz + dyz)/2 − dz² is +0.04, with z along the axis of Vzz. These counts move charge from anions to cations, so they compare only between sites with like neighbours, and to about 0.03 electron. A positive imbalance makes Vzz more positive, but uneven p orbitals, which aren't counted, often outweigh it."]}, "run_times": {"this_property": ["r²SCAN single point with electric field gradients (9 atoms, 2,662 k-points): 20 s on 16 vCPUs (AMD EPYC).", "r²SCAN single point with electric field gradients (9 atoms, 1,088 k-points): 43 s on 4 vCPUs (AMD EPYC).", "r²SCAN single point (9 atoms, 686 k-points): 40 s on 4 vCPUs (AMD EPYC).", "Together these used 11 vCPU-minutes."]}}